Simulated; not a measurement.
{"material": "amorphous In₅₁Zn₂₈Ga₂₁ oxide", "family": "amorphous oxide semiconductors", "design": {"base": "In", "second": "Ga", "second_percent": 21, "third": "Zn", "third_percent": 28, "fourth": null, "fourth_percent": 0}, "nominal_atomic_percent": {"Ga": 8.9, "In": 21.61, "O": 57.63, "Zn": 11.86}, "method": "One cell of this glass, which learned potentials quenched from the melt and DFT then relaxed. One cell's values scatter about the glass's. Springs kept the hot anions from pairing. So fast a quench leaves more disorder than a real glass has, and the composition may really crystallise or unmix. VASP then calculated the cells in r²SCAN+rVV10 at one k-point, without spin. A cell counts as relaxed if no force is over 0.15 eV/Å. A learned potential proposes how the ions follow a strain or a field, and directions in which it slides are pinned. That can leave one cell's modulus a fifth too high. The moduli are Voigt's averages, an upper bound. Neighbours are counted within 1.32 times the cation's usual distance to its three nearest anions, and their means are over the cations. The mean bond length averages each kind of bond's median. The formation energy is from the elements' crystals and molecules, whose runs had their own cutoff and k-meshes, with no correction. The electrons' responses are plain r²SCAN's. ε∞ is from our DFT code, by perturbation theory on a 3×3×3 mesh, with the cells as VASP had relaxed them. The ions' part of κ is VASP's, with Born charges from a finite field at one k-point. The spectrum is VASP's, of independent electrons on a 3×3×3 mesh, with the empty bands raised by HSE06's shift. Tauc's line is fitted where α is 30,000 to 200,000 per cm, and no gap is given where it ends well below the cells' lowest transitions. The index is at 633 nm, from our DFT code's ε∞, with that spectrum's dispersion.", "check_against_measurements": {"summary": "Against measurements on dense films and bulk glasses of oxides and oxynitrides, this method's mean error, and its root-mean-square error in a change, were: density 1% low and 5% (45 cases); Young's modulus 18% low and 21% (29 cases); index 1% high and 3% (34 cases); dielectric constant κ 3% low and 37% (76 cases); Tauc gap 13% low and 23% (31 cases, and 1 with no value). Over amorphous materials of all sorts, they were 1% high and 2% for 50 bond lengths, and 1% high and 13% for 53 coordination numbers. No formation energy or thermal conductivity was compared. Those cases had ε∞ from VASP's finite field at one k-point, so the index and κ with our DFT code's ε∞ haven't been compared with measurements.", "properties": {"density": {"bar": "met", "least_change_taken_as_resolved": "12%"}, "Young's modulus": {"bar": "missed, with an error in a change of 21% (23% among films), against a bar of 11% and 64% for predicting no change", "least_change_taken_as_resolved": "26%"}, "refractive index": {"bar": "missed, with an error in a change of 4.1% among films, against a bar of 3.5% and 19% for predicting no change", "least_change_taken_as_resolved": "7%"}, "dielectric constant κ": {"bar": "missed, with an error in a change of 37% (45% among films), against a bar of 15% and 90% for predicting no change", "least_change_taken_as_resolved": "57%"}, "mean bond length": {"bar": "missed, with an error in a change of 2.7% among films, against a bar of 2% and 22% for predicting no change", "least_change_taken_as_resolved": "4%"}, "mean coordination number": {"bar": "missed, with an error in a change of 13% (15% among films), against a bar of 10% and 69% for predicting no change", "least_change_taken_as_resolved": "17%"}}}, "atoms_in_the_cell": {"Ga": 9, "In": 23, "O": 60, "Zn": 12}, "density_g_per_cm3": 6.428, "youngs_modulus_gpa": 121.865, "mean_coordination": 5.159, "mean_bond_length_angstrom": 2.078, "formation_energy_ev_per_atom": -1.793, "static_dielectric_constant": 16.2, "refractive_index": 2.145, "bulk_modulus_gpa": 126.014, "shear_modulus_gpa": 45.512, "electronic_dielectric_constant": 4.347, "hse06_gap_between_levels_at_gamma_ev": 2.325, "failures": [], "structure_from_the_learned_potential": {"cubic_cell_side_angstrom": 10.918, "positions_angstrom": {"Ga": [[6.911, 9.177, 7.841], [10.18, 6.242, 3.425], [3.002, 5.17, 5.774], [4.903, 0.459, 0.7], [0.198, 6.68, 6.473], [2.87, 2.571, 0.41], [2.536, 8.755, 1.179], [5.324, 7.958, 5.303], [10.123, 1.673, 8.69]], "In": [[1.491, 1.786, 5.885], [9.718, 0.998, 3.823], [10.53, 4.415, 0.667], [1.397, 3.967, 3.375], [6.781, 1.52, 9.089], [2.488, 8.01, 7.539], [9.94, 9.263, 1.815], [5.821, 3.988, 0.328], [10.424, 9.652, 7.142], [4.94, 2.191, 3.217], [5.205, 6.385, 8.257], [0.226, 1.233, 0.862], [5.953, 3.737, 5.836], [9.72, 3.762, 5.865], [7.81, 3.77, 3.089], [3.015, 5.673, 10.637], [8.205, 6.433, 6.94], [4.25, 0.216, 6.476], [10.65, 7.452, 10.16], [0.795, 4.417, 8.54], [7.38, 0.995, 6.071], [4.404, 5.848, 2.637], [4.085, 3.165, 8.486]], "O": [[2.637, 3.467, 4.987], [7.278, 5.915, 8.716], [3.25, 7.049, 1.276], [8.621, 9.589, 8.295], [0.091, 2.619, 4.403], [5.526, 1.679, 5.181], [1.896, 1.099, 10.594], [3.837, 9.842, 0.346], [6.832, 7.954, 6.424], [0.779, 8.76, 0.568], [2.994, 1.634, 7.475], [0.167, 2.827, 7.205], [9.561, 0.854, 10.412], [5.918, 2.648, 7.638], [9.401, 2.985, 1.805], [8.475, 5.697, 3.171], [4.169, 7.169, 6.491], [6.167, 10.843, 7.513], [3.343, 9.879, 8.099], [6.326, 6.007, 1.048], [8.099, 8.578, 2.877], [4.669, 2.035, 10.381], [3.836, 4.277, 1.266], [0.446, 5.467, 2.278], [10.256, 3.344, 9.661], [0.001, 10.886, 5.423], [8.197, 10.538, 4.776], [2.452, 3.686, 9.691], [8.675, 0.229, 2.06], [7.477, 3.137, 10.264], [0.347, 0.276, 8.231], [8.914, 8.48, 0.069], [5.498, 0.024, 2.494], [3.454, 7.259, 9.243], [4.41, 4.672, 6.878], [1.78, 5.702, 7.094], [9.57, 7.833, 6.147], [4.998, 9.715, 5.115], [0.404, 7.999, 8.234], [2.768, 5.916, 4.061], [5.592, 4.193, 3.785], [8.336, 2.442, 4.708], [9.207, 5.853, 10.692], [3.617, 1.514, 1.813], [1.252, 3.045, 1.408], [9.999, 5.43, 7.552], [4.811, 4.884, 9.641], [0.93, 5.728, 10.267], [2.546, 9.122, 3.021], [2.804, 0.432, 4.854], [0.285, 0.01, 2.556], [1.334, 8.128, 5.786], [7.79, 4.717, 5.895], [6.553, 2.633, 1.852], [10.691, 8.02, 3.432], [8.509, 1.658, 7.744], [10.805, 5.459, 4.993], [6.09, 8.249, 9.213], [6.665, 0.177, 10.681], [5.575, 7.191, 3.687]], "Zn": [[7.487, 6.934, 10.568], [4.371, 9.013, 9.655], [8.421, 10.158, 10.192], [1.325, 10.244, 4.138], [7.174, 10.292, 2.979], [1.765, 7.568, 3.951], [7.149, 6.967, 2.537], [8.9, 8.703, 4.621], [8.554, 4.49, 9.372], [4.032, 10.246, 3.537], [2.173, 0.363, 8.885], [8.124, 1.737, 0.817]]}}, "structure_relaxed_by_dft": {"cubic_cell_side_angstrom": 10.9, "positions_angstrom": {"Ga": [[6.9, 9.156, 7.843], [10.16, 6.234, 3.421], [3.022, 5.19, 5.764], [4.898, 0.465, 0.707], [0.197, 6.674, 6.475], [2.856, 2.566, 0.412], [2.524, 8.744, 1.178], [5.308, 7.944, 5.286], [10.115, 1.665, 8.672]], "In": [[1.5, 1.792, 5.872], [9.714, 1.018, 3.8], [10.505, 4.411, 0.676], [1.43, 3.969, 3.36], [6.777, 1.513, 9.067], [2.481, 8.011, 7.527], [9.921, 9.251, 1.8], [5.805, 3.972, 0.331], [10.417, 9.639, 7.11], [4.891, 2.204, 3.236], [5.201, 6.368, 8.224], [0.204, 1.243, 0.855], [5.959, 3.727, 5.833], [9.713, 3.747, 5.853], [7.778, 3.764, 3.085], [3.004, 5.667, 10.608], [8.195, 6.412, 6.935], [4.253, 0.231, 6.467], [10.61, 7.429, 10.13], [0.794, 4.408, 8.531], [7.379, 0.974, 6.053], [4.404, 5.843, 2.618], [4.075, 3.165, 8.472]], "O": [[2.669, 3.46, 4.98], [7.256, 5.878, 8.693], [3.255, 7.042, 1.259], [8.622, 9.57, 8.269], [0.107, 2.637, 4.388], [5.529, 1.676, 5.176], [1.877, 1.09, 10.581], [3.823, 9.837, 0.347], [6.767, 7.887, 6.47], [0.764, 8.739, 0.559], [2.992, 1.635, 7.465], [0.174, 2.824, 7.192], [9.536, 0.842, 10.385], [5.901, 2.636, 7.627], [9.377, 2.968, 1.818], [8.459, 5.685, 3.148], [4.112, 7.134, 6.435], [6.161, 10.824, 7.516], [3.362, 9.863, 8.084], [6.292, 5.985, 1.055], [8.089, 8.567, 2.855], [4.657, 2.03, 10.367], [3.812, 4.261, 1.274], [0.454, 5.468, 2.275], [10.25, 3.326, 9.664], [0.01, 10.895, 5.416], [8.207, 10.508, 4.763], [2.442, 3.674, 9.674], [8.664, 0.227, 2.054], [7.46, 3.121, 10.253], [0.362, 0.269, 8.209], [8.887, 8.455, 0.064], [5.49, 0.036, 2.498], [3.457, 7.245, 9.212], [4.427, 4.672, 6.879], [1.779, 5.689, 7.087], [9.537, 7.819, 6.139], [5.025, 9.714, 5.12], [0.397, 7.978, 8.212], [2.76, 5.901, 4.032], [5.576, 4.2, 3.789], [8.321, 2.433, 4.698], [9.175, 5.834, 10.683], [3.588, 1.509, 1.828], [1.238, 3.05, 1.405], [9.975, 5.414, 7.565], [4.803, 4.878, 9.631], [0.925, 5.723, 10.251], [2.546, 9.101, 3.026], [2.818, 0.444, 4.84], [0.293, 0.011, 2.541], [1.323, 8.136, 5.776], [7.79, 4.71, 5.866], [6.516, 2.621, 1.859], [10.671, 8.02, 3.429], [8.498, 1.673, 7.72], [10.777, 5.454, 4.997], [6.101, 8.218, 9.238], [6.66, 0.18, 10.669], [5.565, 7.197, 3.661]], "Zn": [[7.445, 6.93, 10.532], [4.372, 8.987, 9.657], [8.401, 10.133, 10.173], [1.328, 10.244, 4.121], [7.155, 10.277, 2.987], [1.76, 7.555, 3.949], [7.141, 6.966, 2.508], [8.92, 8.684, 4.587], [8.539, 4.467, 9.355], [4.039, 10.217, 3.535], [2.184, 0.355, 8.88], [8.083, 1.722, 0.822]]}}, "run_times": ["r²SCAN response to a field in our DFT code, 4 runs (99 to 104 atoms): 25 to 29 s each on one H100."]}